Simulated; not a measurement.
{"formula": "RbAsBrF3", "space_group": "P-1", "property": "refractive index and optical absorption", "method": {"name": "r²SCAN by independent particles, moved to HSE06's gap, without excitons, local fields, phonons or spin–orbit coupling", "program": "dft", "known_error": "In our tests on 54 crystals with direct gaps over 1.2 eV, it missed the refractive index measured below the gap by 3% on average, while Abbe numbers were about a quarter too high, and absorption near the edge was often only half the measured."}, "notes": ["Local fields, which are strong in a molecule or a molecular ion, would lower the index most along its bonds, and can halve the birefringence.", "The onsets rest on HSE06's gap, which is too narrow in such halides, and leave out excitons, which lower a real edge and so take back part of that error. In our tests on five, that gap lay from 1.5 eV under the measured edge of absorption to 0.3 above it.", "Coordinates of k are in the reciprocal axes of the conventional cell.", "The remaining notes are on the crystal's structure and ground state.", "The gap of a halide in r²SCAN is typically 25 to 35% too narrow, by our tests."], "caution": "Some of these results are doubtful; see the notes after them.", "values": {"refractive_index_at_long_wavelengths": 1.7, "electronic_permittivity": 2.87, "refractive_index_at_589_nm": 1.73, "refractive_index_at_589_nm_by_polarisation": {"at 50° from a": 1.61, "at 33° from c": 1.78, "at 6° from b": 1.8}, "birefringence_at_long_wavelengths": 0.161, "birefringence_at_589_nm": 0.186, "abbe_number": 27, "onset_of_direct_absorption_at_1_per_μm_eV": 5.25, "onset_above_band_gap_eV": 0.07, "onset_of_direct_absorption_at_10_per_μm_eV": 5.36, "direct_absorption_at_589_nm_per_μm": 0, "efficiency_of_an_ideal_solar_cell_0.5_μm_thick_by_direct_absorption_percent": 0.0}, "structure": {"cell": {"a": 4.689, "b": 7.766, "c": 8.598, "alpha": 113.04, "beta": 99.37, "gamma": 105.99}, "sites": [["Rb", "2i", 0.0085, 0.3333, 0.1745], ["As", "2i", 0.3368, 0.1593, 0.7154], ["Br", "2i", 0.4644, 0.7775, 0.5835], ["F", "2i", 0.2562, 0.7415, 0.1873], ["F", "2i", 0.2902, 0.1349, 0.9101], ["F", "2i", 0.3498, 0.4122, 0.8085]], "relaxed_in": "r²SCAN", "starting_structure": "a calculated one from the Open Quantum Materials Database"}, "ground_state": {"method": "r²SCAN", "program": "dft", "energy_above_hull_meV_per_atom": 0, "magnetic_order": "none"}, "notes_on_the_results": {"notes": ["Every transition is moved up by 0.68 eV, which makes the least direct gap 5.25 eV, as in HSE06. The band gap in HSE06 is 5.18 eV, and without phonons nothing is absorbed between the two.", "The transition across r²SCAN's least direct gap, at the zone-boundary point k = (0, 0.5, −0.5), is allowed: its Kane energy 2|p|²/m is 1.54 eV, as a mean over polarisations.", "Some polarisation reaches 1 per μm at 5.25 eV, and at 5.43 eV all of them do, a spread of 0.18 eV. The first polarisation lies at 25° from b and the last at 51° from c, 89° apart.", "Up to 12 eV, the mean ε₂, smoothed by 0.1 eV, has peaks of 4.4 at 5.8 eV, 5.0 at 6.2 eV, 1.6 at 8.1 eV and 2.5 at 9.9 eV.", "Spin–orbit coupling, which is left out, narrows the band gap by 0.07 eV, and may move the onsets by as much."]}, "run_times": {"this_property": ["HSE06 single point with band energies (12 atoms, 24 k-points, bands at 6 k-points): 10 s on 16 vCPUs (AMD EPYC).", "r²SCAN single point with independent-particle optics (12 atoms, 72 k-points, 36-point k-mesh for the optics, 102 bands, k·p interpolation between the k-points): 63 s on 4 vCPUs (Intel Xeon).", "r²SCAN single point with independent-particle optics (12 atoms, 72 k-points, 1 k-point for the optics, 29 empty bands): 32 s on 4 vCPUs (Intel Xeon).", "Together these used 9.0 vCPU-minutes."]}}